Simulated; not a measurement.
{"formula": "GaCr4Se8", "space_group": "F-43m", "property": "band gap", "method": {"name": "HSE06, without phonons or spin–orbit coupling", "program": "dft", "known_error": "In our tests HSE06 and r²SCAN disagreed on which magnets are half-metals, as on Co₂MnSi and Co₂FeSi, and we have no test of one spin's gap against measurement."}, "notes": ["HSE06 exaggerates a metal's splitting of the spins, and can make a half-metal of one that really has no such gap, or no moments.", "The calculation keeps the crystal's symmetry, so it could miss a gap that needs orbitals or charges to order, or atoms to pair.", "The remaining notes are on the crystal's structure and ground state.", "Without a U, r²SCAN can turn an insulating sulfide or selenide with moments into a metal, as r²SCAN did GaV₄S₈ in our tests, though most such metals had no gap in HSE06 either.", "r²SCAN can give a metal moments that are too large, or that the real one lacks, and can choose the wrong order."], "values": {"band_gap_eV": 0.0, "gap_of_one_spin_eV": 0.89}, "structure": {"cell": {"a": 10.413}, "sites": [["Ga", "4a", 0, 0, 0], ["Cr", "16e", 0.3828, 0.3828, 0.3828], ["Se", "16e", 0.1344, 0.1344, 0.1344], ["Se", "16e", 0.6202, 0.6202, 0.6202]], "relaxed_in": "r²SCAN", "starting_structure": "a calculated one, made by putting other elements into a structure from the Materials Project or the Crystallography Open Database and relaxing it with the learned potential PET-OMat"}, "ground_state": {"method": "r²SCAN", "program": "dft", "energy_above_hull_meV_per_atom": 4, "band_gap_eV": 0.0, "magnetic_order": "ferromagnetic"}, "notes_on_the_results": {"notes": ["It is a half-metal in HSE06: the minority spin has a gap of 0.89 eV, with the Fermi level about 0.2 eV above the gap's lower edge.", "In r²SCAN it is a half-metal too."]}, "run_times": {"this_property": ["HSE06 single point with band energies (13 atoms, 4×4×4 k-mesh, bands at 3 k-points, spin-polarised): 4.0 min on 16 vCPUs (AMD EPYC).", "HSE06 single point with band energies (13 atoms, 4×4×4 k-mesh, bands at 3 k-points, spin-polarised): 2.5 min on 32 vCPUs (AMD EPYC).", "PBEsol+U single point, 6 runs (13 atoms, 2×2×2 k-mesh, spin-polarised): 6 to 12 s each on 4 vCPUs (AMD EPYC), summing to 59 s.", "PBEsol+U search for the lowest filling of the orbitals (13 atoms, 2×2×2 k-mesh, spin-polarised, light settings): 6 s on 4 vCPUs (AMD EPYC).", "Together these used 2.5 vCPU-hours."]}}